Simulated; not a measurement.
{"formula": "MnBe2", "space_group": "P6_3/mmc", "property": "surface energy and work function", "of": {"face": "(1 0 -1 1)", "terminations": ["half a plane of Mn, with 2 Be at 0.49 Å beneath it as cut", "half a plane of Mn, with MnBe at 0.56 Å beneath it as cut"]}, "method": {"name": "r²SCAN on a slab", "program": "dft", "known_error": "In our r²SCAN tests on four faces of Fe and Ni, work functions were 0.25 to 1.0 eV too low, and Fe's mean surface energy matched measurement; other magnets' are untested."}, "notes": ["The slab was started in the crystal's magnetic order, and no other was tried at the face.", "The surface stress is rough: in our test on one face of a metal, it went from 0.8 to 1.9 N/m with the mesh and the thickness.", "The moments are sizes, for each element's outermost atoms, however deep those lie. Each is within a sphere whose radius is about 0.4 of its atom's shortest bond, so a change in that bond at the face changes the value by that alone.", "The cut leaves half of one plane on each side, and a face that ends in a whole plane can have very different values.", "The slab's two sides differ, so its energy and stress are their means, and any pair of numbers is in the order of the terminations.", "The slab is bare and stoichiometric. A learned potential (PET-OMat) chose its cut and starting positions, from which r²SCAN relaxed it, with its middle held. A reconstruction may have been missed, and no other thickness was tried.", "The remaining notes are on the crystal's structure and ground state.", "r²SCAN can give a metal moments that are too large, or that the real one lacks, and can choose the wrong order.", "r²SCAN's large moments on Mn made several metals' volumes over 5% too large in our tests."], "caution": "The crystal's structure or ground state is in some doubt; see the notes after the results.", "structure": {"cell": {"a": 4.31, "c": 6.971}, "sites": [["Mn", "4f", "1/3", "2/3", 0.063], ["Be", "2a", 0, 0, 0], ["Be", "6h", 0.8316, 0.6632, 0.25]], "relaxed_in": "r²SCAN", "starting_structure": "a calculated one from the Materials Project", "slab": {"atoms": 96, "thickness_A": 13.1, "surface_cell": {"a": 8.17, "b": 8.66, "gamma": 75.1}}}, "values": {"mean_surface_energy_J_per_m2": 2.75, "work_function_eV": [4.5, 4.44], "mean_tensile_surface_stress_averaged_over_directions_N_per_m": 0.5, "outer_atoms_move_out_from_slab_middle_A": [{"Mn": -0.05}, {"Mn": -0.04}], "moment_within_spheres_of_topmost_atoms_μB": [{"Mn": 3.96}, {"Mn": 3.83}], "their_moment_within_spheres_in_the_crystal_μB": [{"Mn": 3.08}, {"Mn": 3.08}]}, "ground_state": {"method": "r²SCAN", "program": "dft", "energy_above_hull_meV_per_atom": 0, "magnetic_order": "antiferromagnetic"}, "notes_on_the_results": {"notes": ["The cut breaks 55.5 Mn–Be (2.50 to 2.54 Å), 20.5 Be–Be (2.10 to 2.18 Å) and 8.8 Mn–Mn (2.61 to 2.69 Å) bonds per nm², for the two new faces together.", "Another cut of this face gives 2.78 J/m², as the mean of its two sides.", "Another cut of this face gives 2.82 J/m².", "The remaining notes are on the crystal's structure and ground state.", "In its magnetic order, a distortion strains the crystal by up to 1.0% and shifts atoms by up to 0.01 Å, which is averaged out in the structure that is given."]}, "run_times": {"this_property": ["The learned potential PET-OMat, first guess at the structure, which DFT may not use (24 atoms): 8 s on 4 vCPUs (AMD EPYC).", "The learned potential PET-OMat, screening and relaxations of candidate slabs, 4 runs: from 54 s (at most 96 atoms, 1 face) to 3.0 min (at most 96 atoms, 7 faces) on 16 vCPUs, summing to 8.0 min.", "r²SCAN relaxation in a fixed cell, 7 runs (spin-polarised, cell with vacuum, 5 steps): from 61 s (48 atoms, 45 k-points) to 4.7 min (96 atoms, 25 k-points) on 16 vCPUs (AMD EPYC), summing to 19 min.", "r²SCAN single point, 11 runs (spin-polarised): from 27 s (24 atoms, 936 k-points) to 5.3 min (96 atoms, 49 k-points, cell with vacuum) on 16 vCPUs (AMD EPYC), summing to 25 min.", "Together these used 14 vCPU-hours.", "These runs were for 7 cuts of its faces together."]}}